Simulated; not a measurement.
{"material": "amorphous Si₇₁Ba₂₉ oxide", "nominal_atomic_percent": {"Ba": 10.7, "O": 63.1, "Si": 26.2}, "how_its_cells_were_made": "The learned potential PET-MAD-S 1.6 cooled 6 melts of about 99 atoms (starting temperature 3900 to 4400 K) at 86 to 97 K/ps, with its pressure corrected to DFT's, to 45% of their starting temperature, and then to 300 K in a few ps. VASP, in r²SCAN+rVV10 without spin, then relaxed each glass's atoms and volume at 0 K. Springs kept the hot anions from pairing. So fast a quench leaves more disorder than a real glass has, and the composition may really crystallise or unmix.", "cell": "Number 3 of 6. One cell's values scatter about the glass's.", "atoms_in_the_cell": {"Ba": 11, "O": 63, "Si": 26}, "structure": {"method": "A learned potential's quench, last relaxed in r²SCAN+rVV10 by our DFT code.", "cubic_cell_side_angstrom": 11.608, "positions_angstrom": {"Ba": [[0.43, 3.28, 11.2], [9.36, 0.74, 4.2], [5.51, 0.36, 4.32], [11.39, 4.48, 7.16], [7.01, 7.66, 2.52], [7.25, 3.43, 6.6], [3.84, 8.67, 5.53], [10.48, 8.84, 8.15], [1.08, 10.01, 2.79], [2.96, 6.41, 1.5], [6.78, 3.37, 11.23]], "O": [[2.94, 3.81, 1.38], [9.34, 8.71, 1.31], [0.34, 0.29, 6.81], [5.04, 5.35, 8.76], [0.88, 9.99, 10.73], [3.33, 2.08, 3.44], [11.51, 2.36, 8.55], [3.46, 6.68, 10.35], [3.75, 4.62, 3.79], [7.93, 7.34, 11.26], [4.72, 2.78, 6.12], [10.38, 10.93, 2.34], [2.06, 2.73, 5.8], [4.85, 8.34, 1.26], [1.08, 7.37, 9.32], [7.37, 2.36, 3.8], [0.21, 5.16, 4.36], [1.38, 9.7, 5.62], [6.65, 2.33, 8.9], [5.85, 7.58, 9.71], [8.01, 11.11, 1.16], [0.3, 0.83, 11.57], [10.78, 7.22, 5.78], [7.77, 4.47, 2.11], [7.32, 0.85, 6.1], [11.17, 5.26, 9.51], [9.55, 6.47, 3.91], [6.04, 9.7, 5.9], [8.68, 10.25, 6.44], [1.77, 0.43, 4.65], [3.11, 2.05, 8.16], [4.78, 5.8, 6.11], [11.03, 11.39, 9.14], [2.95, 11.32, 7.01], [0.55, 7.58, 3.32], [9.3, 3.7, 0.1], [5.42, 3.25, 2.29], [5.47, 10.95, 1.28], [8.87, 5.5, 6.47], [9.57, 6.13, 1.23], [8.25, 8.52, 8.91], [10.41, 3.94, 2.46], [5.02, 0.2, 8.58], [8.04, 7.89, 5.53], [3.73, 10.05, 3.03], [10.02, 10.52, 11.27], [10.27, 3.09, 5.04], [7.58, 11.42, 8.61], [6.45, 0.62, 10.84], [3.09, 10.16, 0.43], [9.56, 0.97, 7.33], [0.76, 2.67, 3.51], [2.7, 0.03, 9.74], [10.58, 7.56, 10.78], [6.34, 4.81, 4.24], [3.24, 7.08, 7.79], [5.49, 5.48, 11.46], [7.72, 10.02, 3.93], [6.79, 9.65, 10.92], [2.92, 4.48, 7.39], [4.83, 6.98, 3.81], [3.04, 9.13, 9.49], [0.95, 6.0, 0.07]], "Si": [[7.55, 9.48, 5.43], [9.42, 7.43, 0.28], [1.58, 11.19, 6.08], [3.45, 0.49, 8.38], [3.8, 3.44, 2.62], [11.38, 11.22, 10.75], [6.41, 0.79, 9.18], [4.03, 5.65, 7.53], [3.33, 2.97, 6.83], [6.69, 10.95, 0.21], [5.06, 6.26, 10.17], [2.47, 10.25, 10.55], [9.47, 10.36, 1.18], [8.21, 0.06, 7.15], [2.67, 7.58, 9.26], [9.29, 4.54, 1.44], [7.25, 8.31, 10.09], [4.9, 5.55, 4.48], [9.15, 6.72, 5.53], [11.05, 0.96, 8.02], [1.97, 2.02, 4.35], [11.14, 3.73, 3.89], [6.78, 3.66, 3.13], [0.15, 6.44, 10.39], [11.2, 6.7, 4.2], [4.3, 9.8, 1.54]]}}, "density": {"method": "The volume that VASP's r²SCAN+rVV10 gave after the learned potential's quench.", "known_error": "It was 4% from the measured density (root mean square) in 45 oxide glasses and dense films.", "g_per_cm3": 3.45}, "thermal_conductivity": {"method": "Calculated by the harmonic theory of Allen and Feldman, in r²SCAN+rVV10 without spin, by our plane-wave PAW DFT code. That relaxed the cell's atoms again at its volume, to 0.003 eV/Å, and found its force constants by perturbation theory, at 500 eV and Γ. They were interpolated to 4×4×4 wavevectors, with the long-ranged forces of the Born charges. A mode's diffusivity sums its couplings to the others by the heat flux, and we gave that sum's delta function a Gaussian's standard deviation of 1.3 meV, which is four spacings of the lower half of the modes. The modes have Bose–Einstein statistics, and the structure is frozen at every temperature. Anharmonicity, the long free paths of sound waves, any electrons' heat and a film's interfaces are left out.", "known_error": "It usually reads low, and it failed its check on films. For about 55 bulk oxide glasses at room temperature, it gave a median 0.8 of the measured value, and 0.65 to 1.1 for eight in ten. About a quarter of those were measured as diffusivities, which we multiplied by our own heat capacities. For 19 oxide and nitride films the median was 0.8 too, but that range was 0.5 to 1.6, and it predicted the changes between one laboratory's films no better than assuming none. In–Zn and In–Ga–Zn oxides read 0.45 to 0.75, and no oxide of Hf or Zr could be checked. Other temperatures are nearly unchecked, and the cold values can be much lower still, as Si₃N₄'s was at 100 K.", "cautions": ["Some of these results are doubtful; see the notes after them."], "at_300_k_w_per_m_k": 0.608, "along_x_y_and_z_at_300_k_w_per_m_k": [0.805, 0.544, 0.475], "by_temperature_w_per_m_k": {"100 K": 0.34, "150 K": 0.443, "200 K": 0.515, "250 K": 0.568, "300 K": 0.608, "400 K": 0.666, "500 K": 0.703, "600 K": 0.728}, "notes_on_the_results": {"cautions": ["In this cell, some interpolated modes away from Γ are imaginary, and are left out."]}}, "dielectric_response": {"method": "Perturbation theory in r²SCAN+rVV10 by our DFT code, on a shifted 2×2×2 mesh, with the ions' part from the harmonic modes at Γ. One soft mode can dominate that part in a cell.", "known_error": "These weren't themselves checked against measurements. In 356 oxide cells both constants were a median 2% above those of a method in VASP, whose static constant erred by about 25% against measured oxides. That one was 1.6 to 1.8 times too high for five of nine films with much La or Zr, and only 0.4 to 0.6 of the four highest measured constants, those of Nb₂O₅, SrTa₂O₆, LaLuO₃ and a bismuth borate.", "electronic_dielectric_constant": 2.54, "static_dielectric_constant": 8.4, "mean_born_charges_e": {"Ba": 2.61, "O": -1.74, "Si": 3.12}}, "run_times": ["r²SCAN+rVV10 relaxation, perturbation theory with a field and Allen–Feldman sums in our DFT code (100 atoms): 510 s on 16 vCPUs (AMD EPYC)."]}